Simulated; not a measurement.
{"formula": "BeCN2", "space_group": "I-42d", "property": "spin–orbit splittings at the band edges", "method": {"name": "r²SCAN with spin–orbit coupling", "program": "dft", "known_error": "In our tests on 11 semiconductors with no atom heavier than tellurium, r²SCAN's split-off energies were typically 5% under the measured ones (in Carrier and Wei, arXiv:cond-mat/0403409), while its gaps are usually too narrow, and its spin splittings have had only one test against measurement (Sakano et al., arXiv:1205.3005)."}, "notes": ["The bands, and so the gap, were made self-consistent with spin–orbit coupling, with no atom moved.", "Coordinates of k are in the reciprocal axes of the conventional cell.", "The remaining notes are on the crystal's structure and ground state.", "The gap in r²SCAN is typically 20 to 30% too narrow, by our tests."], "caution": "The crystal's structure or ground state is in some doubt; see the notes after the results.", "structure": {"cell": {"a": 7.723, "c": 5.052}, "sites": [["Be", "8d", 0.0525, 0.25, 0.125], ["C", "8d", 0.5624, 0.25, 0.125], ["N", "16e", 0.0708, 0.6977, 0.3977]], "relaxed_in": "r²SCAN", "starting_structure": "a guess, made by putting other elements into another crystal's structure, and relaxing or resizing it with learned potentials"}, "values": {"r²SCAN_gap_without_the_coupling_eV": 4.89, "r²SCAN_gap_with_the_coupling_eV": 4.89, "valence_top_at": "near k = (0.03, 0.01, 0.41)", "conduction_bottom_at": "near k = (0, 0, 0.31)", "valence_spin_splitting_meV": 0, "conduction_spin_splitting_meV": 0}, "ground_state": {"method": "r²SCAN", "program": "dft", "energy_above_hull_meV_per_atom": 61, "magnetic_order": "none"}, "notes_on_the_results": {"notes": ["Without the coupling, neither edge is a threefold level that lies clear of the other bands, so no split-off energy is given.", "Spins at the valence edge: the band's two branches lie within 1 meV of each other. The edge is a valley away from the k-points at which time reversal makes them meet, so it has no Rashba coefficient. Of such points the band comes nearest to the edge at the zone-boundary point k = (0.5, 0, 0.5), 80 meV lower, near which its branches part by 2αk, with α of 0.16 eV Å roughly along [1 0 2] and next to nothing across it.", "Spins at the conduction edge: the band's two branches lie within 1 meV of each other. The edge is a valley away from the k-points at which time reversal makes them meet, so it has no Rashba coefficient.", "The remaining notes are on the crystal's structure and ground state.", "The crystal lies 61 meV per atom above another structure of this formula, one from our own calculations in space group Cmc2_1."]}, "run_times": {"this_property": ["r²SCAN+SOC single point with band energies (16 atoms, 81 k-points, with a search for the band edges): 46 s on 16 vCPUs (AMD EPYC)."]}}